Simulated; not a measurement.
{"material": "Rh(111) on SiO₂(100) (rutile structure)", "family": "metal films on oxides and halides", "design": {"metal": "Rh(111)", "substrate": "r-SiO2(100)"}, "interface": "Rh(111) on SiO₂(100) (rutile structure)", "metal_structure": "fcc", "model": "A clean film on a clean face, at 0 K. It is strained to a common cell with at least six of its atoms to a layer, and never to a smaller one or a multiple of that, even where the two lattices match, so it usually meets the face at many different sites. The work of adhesion is the work to part them, or twice the metal's surface energy if that is less. The contact angle follows from it by the Young–Dupré equation.", "method": "r²SCAN+rVV10 with PAW at 450 eV, in the DFT code. The learned potential PET-MAD searched for the face's reconstruction and the film's placing, and DFT relaxed the lowest that it found, with the ceramic's lower half held and the film's outer layers rigid. There is no dipole correction. Each material's crystal and surface energy, and an insulator's band edges, were calculated once beforehand, and aren't among this design's timed runs.", "check_against_measurements": {"summary": "The work of adhesion was compared with published wetting, mostly read at second hand (Harding 1970, Ogino 1973, Li 1992, Gladkikh 2015, and others). Nearly all is of liquid drops, whose works were divided by 0.78, the median ratio of the liquids' measured tensions to the calculated surface energies. On 46 pairs, changes were 0.73 J/m² off, against 0.84 for predicting none, but changes of substrate alone were no better than predicting none, and Fe, Co and Ni on silica came out about 1 J/m² too low. So the least change is supported only for a change of metal. A single contact angle, fitted to all pairs, does better, at 0.60. Pairs that reacted in the laboratory were left out, though some are allowed here, such as Ti on MgO. The angle was not scored, and the height and the barrier are unchecked. Three pairs that were found later, on Y₂O₃ and BaTiO₃, were missed by 0.4 to 0.6 J/m², and leave those figures nearly as they are. Only 16 of the listed crystals were compared, so the rest are unchecked, as are films of Sb, Bi and compounds.", "properties": {"work of adhesion": {"bar": "missed, with an error in a change of 0.73 J/m² where at most 0.45 was allowed, and 73% of signs right where 80% were needed", "least_change_taken_as_resolved": "0.8 J/m²"}}, "failed": {"a work of adhesion's change between two substrates": "an error in a change of 0.68 J/m², against a bar of 0.45 and 0.60 for predicting no change"}}, "work_of_adhesion_J_per_m2": 0.45, "work_to_part_J_per_m2": 0.45, "work_to_part_before_sides_relax_J_per_m2": 0.46, "work_to_part_by_PET_MAD_J_per_m2": 0.18, "given_back_as_sides_relax_J_per_m2": {"film": 0.0, "ceramic": 0.01}, "contact_angle_degrees": 146, "metal_surface_energy_J_per_m2": 2.67, "ceramic_surface_energy_mean_of_both_faces_J_per_m2": 1.63, "first_layer_above_highest_ceramic_atom_angstrom": 2.76, "first_layer_to_nearest_ceramic_atom": {"Rh–O": {"least_angstrom": 2.81, "mean_angstrom": 3.1, "film_atoms": 11, "film_atoms_near_the_least": 6, "near_means_within_angstrom": 0.35}, "Rh–Si": {"least_angstrom": 3.71, "mean_angstrom": 3.92, "film_atoms": 11, "film_atoms_near_the_least": 8, "near_means_within_angstrom": 0.35}}, "in_the_top_angstrom_of_a_cell_of_the_bare_face": "1 O and 1 Si", "area_angstrom2": 66.8, "film_principal_strains": [0.0308, -0.0513], "angle_as_laid_between_film_shortest_in_plane_bond_and_face_shortest_repeat_degrees": 17.4, "k_mesh": [4, 3, 1], "electron_barrier_with_HSE06_edges_eV": 2.71, "ceramic_HSE06_gap_on_its_mesh_eV": 7.74, "barrier_range_over_the_middle_atoms_eV": 0.05, "barrier_definition": "The bulk's HSE06 conduction edge, lined up on the electrostatic potential at the slab's middle atoms, less the slab's r²SCAN+rVV10 Fermi level. The range is the span of those atoms' line-ups. That span is between single sites of a thin, relaxed slab, and isn't the mean's error. In 173 test designs the innermost atoms alone moved the mean by at most about 0.25 eV.", "bulk_HSE06_and_r2SCAN_edges_seconds_on_16_CPUs": 4, "crystals": ["SiO₂ is indexed in P42/mnm, with a = 4.175 Å, c = 2.668 Å, as DFT relaxed it. It started from the Crystallography Open Database's entry 9005796, which PET-MAD relaxed first."], "structure_relaxed_by_PET_MAD": {"cell_angstrom": [[-4.175, 5.336, 0.0], [-8.351, -5.336, 0.0], [0.0, 0.0, 28.345]], "elements": ["O", "O", "O", "O", "O", "O", "Si", "Si", "Si", "Si", "Si", "Si", "O", "O", "O", "O", "O", "O", "O", "O", "O", "O", "O", "O", "Si", "Si", "Si", "Si", "Si", "Si", "O", "O", "O", "O", "O", "O", "O", "O", "O", "O", "O", "O", "Si", "Si", "Si", "Si", "Si", "Si", "O", "O", "O", "O", "O", "O", "O", "O", "O", "O", "O", "O", "Si", "Si", "Si", "Si", "Si", "Si", "O", "O", "O", "O", "O", "O", "Rh", "Rh", "Rh", "Rh", "Rh", "Rh", "Rh", "Rh", "Rh", "Rh", "Rh", "Rh", "Rh", "Rh", "Rh", "Rh", "Rh", "Rh", "Rh", "Rh", "Rh", "Rh", "Rh", "Rh", "Rh", "Rh", "Rh", "Rh", "Rh", "Rh", "Rh", "Rh", "Rh", "Rh", "Rh", "Rh", "Rh", "Rh", "Rh", "Rh", "Rh", "Rh", "Rh", "Rh"], "positions_angstrom": [[-7.774, -1.336, 5.5], [-3.599, 4.0, 5.5], [-3.599, 1.332, 5.5], [-7.774, 1.332, 5.5], [-7.774, -4.003, 5.5], [-3.599, -1.336, 5.5], [-8.251, 2.666, 6.406], [-8.251, -2.669, 6.406], [-12.426, -0.002, 6.406], [-4.075, -0.002, 6.406], [-8.251, -0.002, 6.406], [-4.075, 2.666, 6.406], [-5.099, -1.334, 7.15], [-9.274, -1.334, 7.15], [-9.274, -4.002, 7.15], [-5.099, 1.333, 7.15], [-9.274, 1.333, 7.15], [-5.099, 4.001, 7.15], [-7.115, -2.668, 7.694], [-2.939, 2.667, 7.694], [-2.939, -0.001, 7.694], [-7.115, -0.001, 7.694], [-11.29, -0.001, 7.694], [-7.115, 2.667, 7.694], [-6.256, -1.334, 8.477], [-10.431, -1.334, 8.477], [-2.08, 1.334, 8.477], [-6.256, 1.334, 8.477], [-10.431, 1.334, 8.477], [-6.256, 4.002, 8.477], [-5.452, -2.668, 9.29], [-9.628, -2.668, 9.29], [-1.277, 0.0, 9.29], [-5.452, 0.0, 9.29], [-9.628, 0.0, 9.29], [-5.452, 2.668, 9.29], [-7.537, -1.335, 9.801], [-3.362, 4.002, 9.805], [-3.363, 1.335, 9.803], [-7.538, 1.334, 9.802], [-7.537, -4.003, 9.803], [-3.363, -1.334, 9.801], [-8.364, 2.667, 10.57], [-8.363, -2.668, 10.572], [-12.54, 0.0, 10.573], [-4.19, 0.0, 10.571], [-8.363, -0.001, 10.571], [-4.19, 2.668, 10.573], [-5.052, -1.335, 11.378], [-9.227, -1.335, 11.376], [-9.227, -4.002, 11.378], [-5.053, 1.336, 11.38], [-9.227, 1.333, 11.377], [-5.052, 4.004, 11.38], [-7.212, -2.668, 11.946], [-3.038, 2.668, 11.95], [-3.039, 0.001, 11.943], [-7.213, 0.0, 11.946], [-11.387, 0.0, 11.953], [-7.214, 2.669, 11.946], [-6.194, -1.334, 12.647], [-10.365, -1.336, 12.65], [-2.02, 1.337, 12.646], [-6.195, 1.337, 12.649], [-10.368, 1.33, 12.646], [-6.199, 4.007, 12.645], [-5.688, -2.673, 13.575], [-9.862, -2.67, 13.575], [-1.525, 0.006, 13.579], [-5.69, 0.002, 13.575], [-9.856, -0.007, 13.576], [-5.695, 2.676, 13.577], [-4.141, -1.478, 16.337], [-6.804, -0.982, 16.331], [-8.704, -2.922, 16.309], [-2.245, 0.46, 16.301], [-7.563, 1.437, 16.344], [-9.461, -0.492, 16.291], [-11.359, -2.44, 16.316], [-4.901, 0.936, 16.323], [-6.04, -3.401, 16.313], [-12.112, -0.012, 16.324], [-5.668, 3.357, 16.303], [-2.686, -1.013, 18.479], [-5.35, -0.524, 18.499], [-7.257, -2.463, 18.474], [-9.148, -4.402, 18.489], [-6.105, 1.9, 18.494], [-8.016, -0.041, 18.485], [-9.908, -1.971, 18.481], [-3.447, 1.41, 18.468], [-8.768, 2.386, 18.5], [-10.667, 0.454, 18.474], [-12.564, -1.498, 18.478], [-1.221, -0.534, 20.657], [-3.878, -0.049, 20.657], [-5.776, -1.989, 20.657], [-7.674, -3.929, 20.657], [-4.638, 2.377, 20.657], [-6.536, 0.436, 20.657], [-8.433, -1.504, 20.657], [-10.331, -3.444, 20.657], [-7.295, 2.862, 20.657], [-9.193, 0.922, 20.657], [-11.09, -1.019, 20.657], [-4.258, -1.504, 22.844], [-6.915, -1.019, 22.844], [-8.813, -2.959, 22.844], [-2.36, 0.436, 22.844], [-7.674, 1.407, 22.844], [-9.572, -0.534, 22.844], [-11.47, -2.474, 22.844], [-5.017, 0.922, 22.844], [-6.156, -3.444, 22.844], [-12.229, -0.049, 22.844], [-5.776, 3.347, 22.844]]}, "structure_relaxed_by_DFT": {"cell_angstrom": [[-4.175, 5.336, 0.0], [-8.351, -5.336, 0.0], [0.0, 0.0, 28.345]], "elements": ["O", "O", "O", "O", "O", "O", "Si", "Si", "Si", "Si", "Si", "Si", "O", "O", "O", "O", "O", "O", "O", "O", "O", "O", "O", "O", "Si", "Si", "Si", "Si", "Si", "Si", "O", "O", "O", "O", "O", "O", "O", "O", "O", "O", "O", "O", "Si", "Si", "Si", "Si", "Si", "Si", "O", "O", "O", "O", "O", "O", "O", "O", "O", "O", "O", "O", "Si", "Si", "Si", "Si", "Si", "Si", "O", "O", "O", "O", "O", "O", "Rh", "Rh", "Rh", "Rh", "Rh", "Rh", "Rh", "Rh", "Rh", "Rh", "Rh", "Rh", "Rh", "Rh", "Rh", "Rh", "Rh", "Rh", "Rh", "Rh", "Rh", "Rh", "Rh", "Rh", "Rh", "Rh", "Rh", "Rh", "Rh", "Rh", "Rh", "Rh", "Rh", "Rh", "Rh", "Rh", "Rh", "Rh", "Rh", "Rh", "Rh", "Rh", "Rh", "Rh"], "positions_angstrom": [[-7.774, -1.336, 5.5], [-3.599, 4.0, 5.5], [-3.599, 1.332, 5.5], [-7.774, 1.332, 5.5], [-7.774, -4.003, 5.5], [-3.599, -1.336, 5.5], [-8.251, 2.666, 6.406], [-8.251, -2.669, 6.406], [-12.426, -0.002, 6.406], [-4.075, -0.002, 6.406], [-8.251, -0.002, 6.406], [-4.075, 2.666, 6.406], [-5.099, -1.334, 7.15], [-9.274, -1.334, 7.15], [-9.274, -4.002, 7.15], [-5.099, 1.333, 7.15], [-9.274, 1.333, 7.15], [-5.099, 4.001, 7.15], [-7.115, -2.668, 7.694], [-2.939, 2.667, 7.694], [-2.939, -0.001, 7.694], [-7.115, -0.001, 7.694], [-11.29, -0.001, 7.694], [-7.115, 2.667, 7.694], [-6.256, -1.334, 8.477], [-10.431, -1.334, 8.477], [-2.08, 1.334, 8.477], [-6.256, 1.334, 8.477], [-10.431, 1.334, 8.477], [-6.256, 4.002, 8.477], [-5.452, -2.668, 9.29], [-9.628, -2.668, 9.29], [-1.277, 0.0, 9.29], [-5.452, 0.0, 9.29], [-9.628, 0.0, 9.29], [-5.452, 2.668, 9.29], [-7.534, -1.334, 9.778], [-3.359, 4.002, 9.782], [-3.36, 1.335, 9.78], [-7.535, 1.334, 9.779], [-7.534, -4.003, 9.779], [-3.361, -1.334, 9.778], [-8.349, 2.668, 10.581], [-8.347, -2.668, 10.582], [-12.524, 0.0, 10.583], [-4.175, 0.0, 10.581], [-8.348, -0.001, 10.582], [-4.175, 2.668, 10.584], [-5.039, -1.335, 11.356], [-9.214, -1.335, 11.354], [-9.213, -4.003, 11.355], [-5.04, 1.337, 11.358], [-9.213, 1.333, 11.356], [-5.038, 4.004, 11.359], [-7.195, -2.668, 11.922], [-3.022, 2.668, 11.932], [-3.022, 0.001, 11.918], [-7.197, -0.0, 11.925], [-11.369, 0.0, 11.928], [-7.197, 2.669, 11.922], [-6.171, -1.335, 12.655], [-10.342, -1.338, 12.655], [-1.996, 1.336, 12.651], [-6.173, 1.336, 12.656], [-10.346, 1.329, 12.653], [-6.178, 4.006, 12.65], [-5.661, -2.675, 13.546], [-9.819, -2.67, 13.538], [-1.496, 0.005, 13.548], [-5.65, 0.002, 13.538], [-9.825, -0.007, 13.546], [-5.664, 2.678, 13.547], [-4.144, -1.48, 16.323], [-6.818, -0.984, 16.323], [-8.707, -2.929, 16.3], [-2.254, 0.46, 16.3], [-7.572, 1.434, 16.323], [-9.468, -0.494, 16.288], [-11.371, -2.447, 16.302], [-4.908, 0.936, 16.313], [-6.047, -3.4, 16.307], [-12.124, -0.022, 16.312], [-5.669, 3.36, 16.299], [-2.684, -1.01, 18.48], [-5.345, -0.523, 18.494], [-7.25, -2.461, 18.477], [-9.14, -4.399, 18.483], [-6.103, 1.901, 18.489], [-8.01, -0.038, 18.483], [-9.901, -1.971, 18.476], [-3.445, 1.415, 18.47], [-8.762, 2.389, 18.493], [-10.661, 0.454, 18.475], [-12.558, -1.493, 18.476], [-1.218, -0.534, 20.642], [-3.875, -0.049, 20.642], [-5.773, -1.989, 20.642], [-7.671, -3.93, 20.642], [-4.634, 2.376, 20.642], [-6.532, 0.436, 20.642], [-8.43, -1.504, 20.642], [-10.328, -3.445, 20.642], [-7.291, 2.861, 20.642], [-9.189, 0.921, 20.642], [-11.087, -1.019, 20.642], [-4.254, -1.504, 22.829], [-6.912, -1.019, 22.829], [-8.809, -2.96, 22.829], [-2.356, 0.436, 22.829], [-7.671, 1.406, 22.829], [-9.569, -0.534, 22.829], [-11.466, -2.474, 22.829], [-5.014, 0.921, 22.829], [-6.152, -3.445, 22.829], [-12.226, -0.049, 22.829], [-5.773, 3.346, 22.829]]}, "run_times": ["search of a film's placings with PET-MAD (116 atoms): 82 s on 16 vCPUs (AMD EPYC).", "r²SCAN+rVV10 relaxation of a slab, 5 runs (44 to 116 atoms): 37 to 319 s each on 16 vCPUs (AMD EPYC, Intel Xeon).", "r²SCAN+rVV10 levels of a slab (116 atoms): 94 s on 16 vCPUs (AMD EPYC)."]}